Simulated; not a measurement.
{"formula": "Sc3Au", "space_group": "Immm", "property": "electric field gradients and quadrupole couplings", "method": {"name": "r²SCAN", "program": "dft", "known_error": "These runs use's own PAW data, which differ from the ground state's."}, "notes": ["The gradients are for atoms at rest. Vzz is the tensor's principal value of largest size. A coupling is the size of eQVzz/h, for the isotope's tabulated quadrupole moment Q (Stone, IAEA, INDC(NDS)-0833, 2021). A site's number counts its element's sites in the structure's order.", "Spin–orbit coupling is left out, which can move the gradients at and beside Au. In our tests it moved some heavy elements' by next to nothing, and Bi's in Bi₂Se₃ by over half."], "caution": "Some of these results are doubtful; see the notes after them.", "values": {"sites": {"Sc1": {"Vzz_1e21_V_per_m2": 1.46, "asymmetry": 0.04, "isotope": "45Sc", "quadrupole_coupling_size_MHz": 7.75, "highest_NQR_line_MHz": 1.66}, "Sc2": {"Vzz_1e21_V_per_m2": 4.22, "asymmetry": 0.33, "isotope": "45Sc", "quadrupole_coupling_size_MHz": 22.4, "highest_NQR_line_MHz": 4.75}, "Au": {"Vzz_1e21_V_per_m2": -15.7, "asymmetry": 0.88, "Vzz_axis": "along b", "isotope": "197Au", "quadrupole_coupling_size_MHz": 208, "highest_NQR_line_MHz": 117}}}, "structure": {"cell": {"a": 3.516, "b": 4.823, "c": 10.243}, "sites": [["Sc", "2a", 0, 0, 0], ["Sc", "4j", 0.5, 0, 0.2836], ["Au", "2c", 0.5, 0.5, 0]], "relaxed_in": "r²SCAN", "starting_structure": "a calculated one from the Alexandria database"}, "ground_state": {"method": "r²SCAN", "program": "dft", "energy_above_hull_meV_per_atom": 91, "magnetic_order": null}, "notes_on_the_results": {"notes": ["By Löwdin's projections in the DFT code, Au's d orbitals hold 9.55 electrons, and dxy + dx²−y² − (dxz + dyz)/2 − dz² is 0.00, with z along the axis of Vzz. These counts move charge from anions to cations, so they compare only between sites with like neighbours, and to about 0.03 electron. A positive imbalance makes Vzz more positive, but uneven p orbitals, which aren't counted, often outweigh it.", "The gradient at Au is less sure than the known error says. Those of linear gold(I) were 11 to 38% too small, and those of square-planar gold(III) up to 1.9 mm/s off, most of all where the measured one is near zero.", "At Sc1 and Sc2, a coarser mesh of k-points may change the gradient by up to a quarter, or by 0.04 × 10²¹ V/m² where it is small.", "Where the asymmetry is near 1, Vzz's sign and axis say little.", "The remaining notes are on the crystal's structure and ground state.", "Another structure of this formula, one from Alexandria in space group Pnma, lies 61 meV per atom below the crystal."]}, "run_times": {"this_property": ["r²SCAN single point with electric field gradients (4 atoms, 11,979 k-points): 3.8 min on 4 vCPUs (Intel Xeon).", "r²SCAN single point with electric field gradients on a coarser k-mesh as a check (4 atoms, 4,608 k-points): 45 s on 4 vCPUs (Intel Xeon).", "r²SCAN single point (4 atoms, 2,560 k-points): 28 s on 4 vCPUs (Intel Xeon).", "Together these used 20 vCPU-minutes."]}}